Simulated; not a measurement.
{"formula": "HfZrTiNi2Pd2As4", "space_group": "Pm", "property": "orbital make-up of the electronic states", "method": {"name": "r²SCAN, with Löwdin's projections of the states", "program": "our DFT code", "known_error": "In our tests on 61 crystals, our DFT code and VASP agreed within 0.05 eV on a centre and 1 point on a share nine times in ten, but another choice of orbitals often changes a share by 10 to 60% of itself, and typically moves a centre by 0.1 eV, or by 0.3 for an early metal's d and 0.7 for a metal's p."}, "notes": ["Our DFT code projects the states on free atoms' orbitals, made orthogonal by Löwdin's method, and our own script averages over energy, so counts and shares are approximate.", "A shell's centre is the mean energy of the middle 80% of its filled states, over all its element's atoms, and its marks are the means around their 10% and 90% points. Its count includes its share of the bonds, so a formally empty shell has one too.", "Energies are from the Fermi level, and states are counted down to −12 eV, or −17 for Hf 5d, Zr 4d, Ti 3d, As 4s and As 4p. A shell may have gaps between its marks, so its centre is a mean and needn't be a level. Weight in a distant band can pull a mark far out, and the centre too.", "Densities of states are of both spins, and are converged to about 5%, except beside narrow peaks and in dips. Those at the Fermi level are averaged over about 0.1 eV, so beside a steep edge they take in its tail.", "The rest of the states lies in shells that aren't named, such as most elements' outer s, or in no orbital, as between the atoms. Most metals' empty p shells aren't projected on, so their neighbours' counts and shares take in part of that weight.", "These states are calculated without spin–orbit coupling, which would split Hf 5d."], "values": {"filled_shells": {"Hf 5d": {"electrons_per_atom": 3.1, "centre_eV": -3.31, "lower_mark_eV": null, "upper_mark_eV": -0.8}, "Zr 4d": {"electrons_per_atom": 3.1, "centre_eV": -3.0, "lower_mark_eV": -7.6, "upper_mark_eV": -0.7}, "Ti 3d": {"electrons_per_atom": 2.9, "centre_eV": -2.19, "lower_mark_eV": -6.0, "upper_mark_eV": -0.5}, "Ni 3d": {"electrons_per_atom": 8.9, "centre_eV": -2.24, "lower_mark_eV": -4.1, "upper_mark_eV": -0.9}, "Pd 4d": {"electrons_per_atom": 9.2, "centre_eV": -3.7, "lower_mark_eV": -5.6, "upper_mark_eV": -1.8}, "As 4s": {"electrons_per_atom": 1.6, "centre_eV": -12.17, "lower_mark_eV": -13.1, "upper_mark_eV": -8.0}, "As 4p": {"electrons_per_atom": 3.8, "centre_eV": -4.31, "lower_mark_eV": -6.5, "upper_mark_eV": -1.3}}, "states_at_the_fermi_level_per_eV_per_atom": 0.15, "mean_states_per_eV_per_atom_in_ranges_from_the_fermi_level": {"−1.5 to 0 eV": 0.62, "−0.3 to 0 eV": 0.17, "0 to 0.3 eV": 0.45, "0 to 1.5 eV": 0.59}, "shares_at_the_fermi_level_percent": {"Ti 3d": 23, "Ni 3d": 20, "As 4p": 17, "Zr 4d": 13, "Hf 5d": 11, "Pd 4d": 9, "As 4s": 1, "the rest": 4}, "states_at_the_fermi_level_per_eV_per_atom_of_its_element": {"Hf 5d": 0.18, "Zr 4d": 0.22, "Ti 3d": 0.37, "Ni 3d": 0.16, "Pd 4d": 0.074, "As 4s": 0.005, "As 4p": 0.069}}, "structure": {"cell": {"a": 6.389, "b": 3.814, "c": 7.468, "beta": 91.13}, "sites": [["Hf", "1a", 0, 0, 0], ["Zr", "1b", 0.4419, 0.5, 0.4987], ["Ti", "1a", 0.5054, 0, 0.8645], ["Ni", "1a", 0.1136, 0, 0.633], ["Ni", "1b", 0.833, 0.5, 0.7387], ["Pd", "1a", 0.6072, 0, 0.2488], ["Pd", "1b", 0.3167, 0.5, 0.1231], ["As", "1a", 0.1787, 0, 0.3241], ["As", "1a", 0.7406, 0, 0.574], ["As", "1b", 0.2118, 0.5, 0.798], ["As", "1b", 0.7162, 0.5, 0.0411]], "relaxed_in": "r²SCAN", "starting_structure": "a calculated one from the Open Quantum Materials Database"}, "ground_state": {"method": "r²SCAN", "program": "our DFT code", "energy_above_hull_meV_per_atom": 29, "magnetic_order": "none"}, "notes_on_the_results": {"notes": ["Part of Hf 5d lies far down, among the s bands, which pull its lower mark down to −8.9 eV, so that isn't given as a value.", "Within 1.5 eV of the Fermi level the density of states, per eV and atom and averaged over about 0.1 eV, is highest (0.90) at the lower end of that range. Within 1.5 eV of the Fermi level it is lowest (0.14) at −0.05 eV."]}, "run_times": {"this_property": ["Our DFT code, r²SCAN single point with density of states (11 atoms, 270 k-points, 1,683-point k-mesh for the density of states): 2.8 min on 16 vCPUs (Intel Xeon)."]}}